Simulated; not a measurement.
{"title": "On AgCl(100), one Ag atom takes 1 py", "sort": "ligand addition", "process": "A model of a step in thermal atomic layer etching. Materials and reagents are varied systematically, so this pair needn't be a known or workable etch.", "surface": "AgCl(100). The reacting atom is one of the top Ag atoms, chosen for its low coordination. It starts with 4 Cl as neighbours, of which no Cl is terminal.", "notation": "Each energy is that of its equation's right side less the left, so it's negative where energy is released. What isn't in square brackets is a gas. py is pyridine.", "series": [{"series": "On chlorides, heavier halides and chlorinated surfaces, a metal atom takes 1 py", "what_changes": "the surface", "here": "AgCl(100)"}, {"series": "On AgCl(100), one Ag atom takes 1 of a neutral base", "what_changes": "the ligand", "here": "py"}, {"series": "On AgCl(100), one Ag atom takes one py after another", "what_changes": "their number", "here": 1}], "method": {"slab": "The slab was cut from the crystal, at r²SCAN+rVV10's lattice, as a stoichiometric and nonpolar one whose ending the learned potential PET-MAD chose. Both its sides were relaxed in r²SCAN+rVV10 before its lowest atoms were held. As it relaxed, its top layer sheared, which made the Ag–Cl bonds there very uneven. For this record DFT relaxed all but the 24 held atoms of the slab's 96 (Ag₄₈Cl₄₈), in a periodic cell of 14.02 by 14.02 Å at 67° (1.81 nm²) that is 27.5 Å high.", "dft": "Plane-wave PAW DFT in our DFT code, with a cutoff of 570 eV (around which the plane waves fade out), the Γ point alone, Gaussian smearing of 0.02 eV and a dipole correction. Each gas is one molecule in a box, at the same cutoff. Structures were converged on r²SCAN+rVV10's own forces, to 0.03 eV/Å unless a doubt says otherwise, by our optimiser, in which a learned potential only chooses the next point. Each energy is then a single point with a search for lower electronic states, magnetic ones included. The values in HSE06-D3(BJ), rev-vdW-DF2, RPBE and ωB97M-V are such single points on r²SCAN+rVV10's structures, and not those methods' own minima or saddles. RPBE has no dispersion term, so can put a state that dispersion binds, as it does a large adsorbed molecule, far too high.", "search": "Each changed surface was searched with the potential PET-MAD-S 1.6, learned from r²SCAN without spin, with D3(BJ) added, in 144 to 528 relaxations from random starts, short hot dynamics, ligands placed anew and hops of anions. Only forms in which every ligand is whole and bonded to the reacting atom, and no other metal atom has moved by over 1.6 Å, were counted. Those counts include a deeper search, from new starts and with more moves of anions, for the surface without its Ag atom and 1 Cl. The vacancy was also searched without the limit on moves, which gained 0.1 eV at most. Molecules' shapes and spins were searched with the learned potential OrbMol-v2. DFT relaxed the lowest one or few of each, and its own lowest is given. A lower form may exist.", "crystal": "The bulk crystal is AgCl in the space group Fm-3m, relaxed in r²SCAN+rVV10, with a 7×7×7 mesh of k-points."}, "known_errors": ["This sort of step hasn't been checked against measurements on surfaces.", "A search with twice the effort and another seed led DFT to a form of one of the changed surfaces over 0.1 eV lower in 11 of 46 repeated cases (by up to 1.33 eV). Those repeats were made without any deeper search. On halides, slabs with 1.5 to 2.1 times the atoms changed 12 cases' energies by 0.076 eV on average (2.1% of their mean size), and by at most 0.22. VASP, on the same structures and where it found the same total moments, changed 26 cases' energies by 0.035 eV on average (1.3% of their mean size), and by at most 0.18. A finer k-mesh changed 24 cases' energies by 0.007 eV on average (0.2% of their mean size), and by at most 0.08.", "With two or more ligands on the atom, one search alone can miss a far lower form. ", "Molecules and crystals passed our check of the changes between like cases, against measured or tabulated enthalpies, which include the vibrations that these energies lack. r²SCAN+rVV10's mean errors, with their shares of the enthalpies' mean size, were 0.17 eV (5%) for 19 sublimations of halides, 0.10 eV (9%) for 13 gaseous dimers and adducts, 0.31 eV (33%) for 9 gas reactions that each exchange two to four F for Cl (half of it from InF₃ alone) and 0.33 eV (35%) for 4 reactions that form gaseous acetylacetonates. In the first two groups its values mostly lie above the enthalpies. On r²SCAN+rVV10's structures the four shares were 4, 8, 50 and 52% in HSE06-D3(BJ); 11, 10, 39 and 46% in rev-vdW-DF2; 43, 42, 41 and 53% in RPBE; 4, 5, 35 and 24% in ωB97M-V.", "Energies are electronic ones, extrapolated to no smearing, with no zero-point, thermal or entropy terms and no spin–orbit coupling. They hold for this slab and coverage, and the slab's size wasn't varied for this case.", "These are differences between minima. No barrier was calculated, nor any decomposition of the ligands, and each gas is the one written molecule, though some would condense or form larger ones."], "doubts": ["Some of these results are doubtful; see the notes after them."], "values": [{"quantity": "energy to take up the last ligand", "definition": "[the starting surface] + pyridine → [the surface with 1 py on its Ag atom]", "eV": {"r²SCAN+rVV10": -0.92, "HSE06-D3(BJ)": -0.84, "rev-vdW-DF2": -0.78, "RPBE": 0.02, "ωB97M-V": -0.87}, "agreement": "The 4 methods with dispersion agree on the sign, and span 0.14 eV, or 15% of r²SCAN+rVV10's value."}, {"quantity": "energy for the atom to leave with its ligands", "definition": "[the surface with 1 py on its Ag atom] → [the surface without its Ag atom and 1 Cl] + AgCl(py)", "eV": {"r²SCAN+rVV10": 2.41, "HSE06-D3(BJ)": 2.34, "rev-vdW-DF2": 1.69, "RPBE": -0.18, "ωB97M-V": 2.68}, "agreement": "The 4 methods with dispersion agree on the sign, and span 0.99 eV, or 41% of r²SCAN+rVV10's value. RPBE, without dispersion, has the opposite sign to r²SCAN+rVV10."}, {"quantity": "energy for the atom to leave as its plain halide", "definition": "[the starting surface] → [the surface without its Ag atom and 1 Cl] + AgCl", "eV": {"r²SCAN+rVV10": 3.09, "HSE06-D3(BJ)": 2.92, "rev-vdW-DF2": 2.4, "RPBE": 0.99, "ωB97M-V": 3.15}, "agreement": "The 4 methods with dispersion agree on the sign, and span 0.75 eV, or 24% of r²SCAN+rVV10's value. RPBE, without dispersion, has the same sign as r²SCAN+rVV10."}, {"quantity": "energy of the whole removal from this site", "definition": "[the starting surface] + pyridine → [the surface without its Ag atom and 1 Cl] + AgCl(py)", "eV": {"r²SCAN+rVV10": 1.5, "HSE06-D3(BJ)": 1.5, "rev-vdW-DF2": 0.91, "RPBE": -0.15, "ωB97M-V": 1.81}, "agreement": "The 4 methods with dispersion agree on the sign, and span 0.90 eV, or 60% of r²SCAN+rVV10's value. RPBE, without dispersion, has the opposite sign to r²SCAN+rVV10."}, {"quantity": "energy of the whole removal from the bulk crystal", "definition": "[one Ag atom's share of the bulk crystal] + pyridine → AgCl(py)", "eV": {"r²SCAN+rVV10": 0.94, "HSE06-D3(BJ)": 1.03, "rev-vdW-DF2": 0.58, "RPBE": -0.09, "ωB97M-V": 1.03}, "agreement": "The 4 methods with dispersion agree on the sign, and span 0.45 eV, or 48% of r²SCAN+rVV10's value. RPBE, without dispersion, has the opposite sign to r²SCAN+rVV10."}], "states": {"about": "All of these are r²SCAN+rVV10's, unless a key names another method. An atom's number is its place in the cell, and a bonded neighbour is any atom within about 1.3 times the sum of the covalent radii. A slab's gap and edges are those of the whole thin slab at its k-points, surface states and underside included, so they aren't the material's own. Where a molecule has no bound empty level, its LUMO is a state of its box. The dipole is the whole cell's, and is positive where its positive end is on top. Numbers differ from state to state. Positions are those of the reacting atom, its ligands and their bonded neighbours, or of the atoms around a vacancy, with the vacuum along +z.", "each": [{"state": "the starting surface", "formula": "Ag₄₈Cl₄₈", "bonded_neighbours_Å": {"Ag46": "Cl79 2.55, Cl84 2.58, Cl71 2.71, Cl83 2.85"}, "bonds_that_tie_it_to_the_surface_Å": {"Ag46": [2.55, 2.58, 2.71, 2.85]}, "bader_charges_e": {"Ag46": 0.59}, "gap_eV": {"r²SCAN+rVV10": 1.77, "HSE06-D3(BJ)": 2.72}, "band_edges_from_the_vacuum_eV": {"r²SCAN+rVV10": {"highest_filled": -6.19, "lowest_empty": -4.42}, "HSE06-D3(BJ)": {"highest_filled": -6.84, "lowest_empty": -4.13}}, "dipole_e_Å": -0.01, "positions_Å": "Ag46 6.80 3.59 14.07; Cl71 6.50 4.35 11.48; Cl79 9.25 3.05 14.49; Cl83 6.01 0.88 14.49; Cl84 4.42 4.50 14.48"}, {"state": "the surface with 1 py on its Ag atom", "formula": "Ag₄₈C₅H₅NCl₄₈", "other_starts_relaxed_by_dft_lie_higher_by_eV": [0.0, 0.0, 0.0], "bonded_neighbours_Å": {"Ag46": "N97 2.24, Cl71 2.52"}, "bonds_that_tie_it_to_the_surface_Å": {"Ag46": [2.52]}, "ligands'_bonds_to_metal_atoms_Å": ["py: N97–Ag46 2.24"], "rise_from_its_starting_place_Å": 0.1, "bader_charges_e": {"Ag46": 0.6, "N97": -1.27, "sum over the ligands": 0.12}, "gap_eV": {"r²SCAN+rVV10": 1.77, "HSE06-D3(BJ)": 2.71}, "band_edges_from_the_vacuum_eV": {"r²SCAN+rVV10": {"highest_filled": -5.39, "lowest_empty": -3.62}, "HSE06-D3(BJ)": {"highest_filled": -6.06, "lowest_empty": -3.34}}, "dipole_e_Å": 0.77, "positions_Å": "Ag46 6.81 3.74 14.17; Cl71 6.54 4.31 11.73; N97 6.87 3.67 16.41; C98 7.43 2.64 17.07; C99 7.48 2.58 18.45; C100 6.93 3.61 19.19; C101 6.35 4.67 18.52; C102 6.33 4.66 17.13; H103 7.85 1.86 16.45; H104 7.95 1.73 18.93; H105 6.96 3.59 20.27; H106 5.90 5.50 19.05; H107 5.89 5.47 16.57"}, {"state": "pyridine", "formula": "C₅H₅N", "bader_charges_e": {"N1": -1.24}}, {"state": "the surface without its Ag atom and 1 Cl", "formula": "Ag₄₇Cl₄₇", "other_starts_relaxed_by_dft_lie_higher_by_eV": [0.01, 0.16], "bonded_neighbours_Å": {"Cl69": "Ag24 2.60, Ag30 2.71, Ag34 2.71, Ag33 2.76, Ag32 2.86", "Cl82": "Ag39 2.48, Ag46 2.49, Ag34 2.65", "Ag34": "Cl82 2.65, Cl69 2.71, Cl58 2.76, Cl66 2.82, Cl67 2.84, Cl52 2.86", "Cl81": "Ag45 2.51, Ag33 2.61, Ag38 2.66", "Ag24": "Cl69 2.60, Cl77 2.65, Cl54 2.75, Cl60 2.76, Cl58 2.77", "Ag41": "Cl79 2.47, Cl74 2.50, Cl54 2.70", "Ag33": "Cl81 2.61, Cl68 2.69, Cl69 2.76, Cl66 2.79, Cl62 2.82", "Ag46": "Cl82 2.49, Cl72 2.54, Cl66 2.76"}, "gap_eV": {"r²SCAN+rVV10": 1.71, "HSE06-D3(BJ)": 2.66}, "dipole_e_Å": -0.06, "positions_Å": "Ag24 9.19 3.85 11.72; Ag33 3.93 4.81 11.72; Ag34 5.93 1.69 11.89; Ag41 9.21 6.26 14.03; Ag46 3.26 1.93 14.31; Cl69 6.64 4.30 11.65; Cl81 3.79 4.83 14.33; Cl82 5.59 1.06 14.45"}, {"state": "AgCl(py)", "formula": "AgC₅H₅NCl", "bonded_neighbours_Å": {"Ag1": "N3 2.11, Cl2 2.26"}, "bader_charges_e": {"Ag1": 0.47, "Cl2": -0.61, "N3": -1.27}, "homo_lumo_gap_eV": {"r²SCAN+rVV10": 2.71, "HSE06-D3(BJ)": 3.66}, "positions_Å": "Ag1 7.59 10.82 7.24; Cl2 6.43 12.46 6.21; N3 8.67 9.29 8.21; C4 8.17 8.65 9.27; C5 8.84 7.64 9.93; C6 10.10 7.26 9.47; C7 10.62 7.91 8.37; C8 9.89 8.92 7.76; H9 7.19 8.98 9.60; H10 8.39 7.16 10.79; H11 10.65 6.47 9.96; H12 11.60 7.66 7.97; H13 10.26 9.45 6.90"}, {"state": "AgCl", "formula": "AgCl", "bonded_neighbours_Å": {"Ag1": "Cl2 2.28"}, "bader_charges_e": {"Ag1": 0.55, "Cl2": -0.55}}]}, "notes_on_the_results": {"doubts": ["As it relaxed in r²SCAN+rVV10, the slab sheared. Every Ag now has another at about 3.1 Å, against 3.9 in the crystal, so this may not be the real face."]}, "run_times": ["r²SCAN+rVV10 relaxation in our DFT code, with the learned potential PET-MAD choosing the steps, 11 runs (94 to 107 atoms): 35 to 502 s each on 16 vCPUs (AMD EPYC, Intel Xeon).", "r²SCAN+rVV10 single point in our DFT code, with a search for lower electronic states, 11 runs (94 to 107 atoms): 94 to 805 s each on 16 vCPUs (AMD EPYC, AMD EPYC 9755, Intel Xeon).", "search for low forms with the learned potential PET-MAD and D3(BJ), 5 runs (94 to 107 atoms): 1,177 to 2,705 s each on 16 vCPUs (AMD EPYC, Intel Xeon).", "search for low forms with the learned potential PET-MAD and D3(BJ) (96 atoms): 1,474 s on 32 vCPUs (AMD EPYC).", "rev-vdW-DF2 single point in our DFT code, with a search for lower electronic states, 4 runs (94 to 107 atoms): 47 to 196 s each on 16 vCPUs (AMD EPYC, Intel Xeon).", "RPBE single point in our DFT code, with a search for lower electronic states, 4 runs (94 to 107 atoms): 36 to 88 s each on 16 vCPUs (AMD EPYC, Intel Xeon).", "HSE06-D3(BJ) single point in our DFT code, with a search for lower electronic states, 3 runs (94 to 96 atoms): 20 to 24 s each on one H200.", "ωB97M-V single point in our DFT code, with a search for lower electronic states, 3 runs (94 to 96 atoms): 50 to 63 s each on one H200.", "HSE06-D3(BJ) single point in our DFT code, with a search for lower electronic states (107 atoms): 1,123 s on 16 vCPUs (AMD EPYC 9755).", "a run of our DFT code that needed more memory (107 atoms): 1,990 s on 16 vCPUs (AMD EPYC 9755).", "ωB97M-V single point in our DFT code, with a search for lower electronic states (107 atoms): 58 s on one H100.", "search for a molecule's low forms with the learned potential OrbMol-v2, 3 runs (2 to 13 atoms): 11 to 45 s each on 8 vCPUs (AMD EPYC, Intel Xeon).", "r²SCAN+rVV10 relaxation of a molecule in our DFT code, with the learned potential OrbMol-v2 choosing the steps, 3 runs (2 to 13 atoms): 13 to 208 s each on 16 vCPUs (AMD EPYC, Intel Xeon).", "r²SCAN+rVV10 single point of a molecule in our DFT code, with a search for lower electronic states, 2 runs (2 to 11 atoms): 40 to 74 s each on 8 vCPUs (AMD EPYC).", "rev-vdW-DF2 single point of a molecule in our DFT code, with a search for lower electronic states, 3 runs (2 to 13 atoms): 26 to 64 s each on 8 vCPUs (AMD EPYC, AMD EPYC 9755).", "RPBE single point of a molecule in our DFT code, with a search for lower electronic states, 3 runs (2 to 13 atoms): 12 to 39 s each on 8 vCPUs (AMD EPYC, AMD EPYC 9755).", "HSE06-D3(BJ) single point of a molecule in our DFT code, with a search for lower electronic states, 2 runs (2 to 11 atoms): 25 to 37 s each on 8 vCPUs (AMD EPYC).", "ωB97M-V single point of a molecule in our DFT code, with a search for lower electronic states, 2 runs (2 to 11 atoms): 62 to 92 s each on 8 vCPUs (AMD EPYC).", "a run of our DFT code that needed more memory (13 atoms): 97 s on 8 vCPUs (AMD EPYC 9755).", "r²SCAN+rVV10 single point of a molecule in our DFT code, with a search for lower electronic states (13 atoms): 74 s on 16 vCPUs (AMD EPYC).", "HSE06-D3(BJ) single point of a molecule in our DFT code, with a search for lower electronic states (13 atoms): 44 s on 16 vCPUs (AMD EPYC).", "ωB97M-V single point of a molecule in our DFT code, with a search for lower electronic states (13 atoms): 290 s on 16 vCPUs (AMD EPYC 9755).", "r²SCAN+rVV10 single point of the bulk crystal in our DFT code, with a search for lower electronic states (2 atoms): 4 s on 16 vCPUs (AMD EPYC).", "rev-vdW-DF2 single point of the bulk crystal in our DFT code, with a search for lower electronic states (2 atoms): 7 s on 16 vCPUs (AMD EPYC).", "RPBE single point of the bulk crystal in our DFT code, with a search for lower electronic states (2 atoms): 3 s on 16 vCPUs (AMD EPYC).", "HSE06-D3(BJ) single point of the bulk crystal in our DFT code, with a search for lower electronic states (2 atoms): 17 s on one H200.", "ωB97M-V single point of the bulk crystal in our DFT code, with a search for lower electronic states (2 atoms): 15 s on one H200."]}